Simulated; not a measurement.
{"formula": "BaPdSi4", "space_group": "C2/m", "property": "relaxed structure and formation energy", "method": {"name": "r²SCAN", "program": "dft", "known_error": "On alloys and other crystals with few anions or none in our tests, it missed measured formation enthalpies by 0.05 eV per atom and volumes by 1.5% on average. Its competing phases and elements may have used any of our builds. Put on one zero, their energies agreed within 0.13 meV per atom in nine of ten, but about one magnetic run in fifty ended in another state."}, "notes": ["A learned potential took the relaxation's first steps, and DFT finished it. No distortion of lower symmetry was looked for, except any that an order of spins or orbitals brings, so the crystal may be unstable against one.", "The hull is built from a list of measured and predicted phases of these elements, in the same method. Most of those were relaxed by a learned potential and then loosely by DFT, which in a few left the potential's cell as it was.", "In our tests the cohesive energies of 22 transition metals missed by 0.4 eV per atom on average, and a compound carries its elements' errors in proportion.", "The states at the Fermi level are averaged over about 0.1 eV.", "A label such as Si1 counts that element's sites, in the structure's order.", "The formation energy is relative to bcc Ba, fcc Pd (ferromagnetic in r²SCAN, unlike the real metal; the moments lower that metal by about 10 meV per Pd atom) and diamond Si.", "Our list of phases has no other structure of this formula, so none was compared."], "structure": {"cell": {"a": 10.877, "b": 6.078, "c": 8.587, "beta": 120.07}, "sites": [["Ba", "4i", 0.1797, 0, 0.7759], ["Pd", "4i", 0.4715, 0, 0.1998], ["Si", "4g", 0, 0.2325, 0], ["Si", "4i", 0.2176, 0, 0.1879], ["Si", "8j", 0.1379, 0.2039, 0.3701]], "relaxed_in": "r²SCAN", "before_relaxation": {"source": "a calculated one from the Alexandria database", "space_group": "C2/m", "cell": {"a": 10.869, "b": 6.116, "c": 8.615, "beta": 119.83}, "sites": [["Ba", "4i", 0.1801, 0, 0.7762], ["Pd", "4i", 0.4696, 0, 0.2], ["Si", "4g", 0, 0.2296, 0], ["Si", "4i", 0.2207, 0, 0.1899], ["Si", "8j", 0.1381, 0.2042, 0.3702]]}}, "values": {"formation_energy_eV_per_atom": -0.345, "energy_above_hull_meV_per_atom": 95, "cohesive_energy_eV_per_atom": 4.48, "band_gap_eV": 0.0, "states_at_fermi_level_per_eV_per_atom": 0.15, "unenhanced_sommerfeld_coefficient_mJ_per_K2_per_mol_of_atoms": 0.36, "density_g_per_cm3": 4.81, "volume_Å3_per_atom": 20.47, "magnetic_order": "none", "dimensions_of_bonding": 3, "is_polar": false, "nearest_neighbours_Å": {"Si–Si": 2.41, "Pd–Si": 2.45, "Ba–Si": 3.2}, "neighbours": {"Ba": "13 Si at 3.20 to 3.65 Å and 3 Pd (1 at 3.43 and 2 at 3.51 Å)", "Pd": "5 Si (2 at 2.45, 2 at 2.49 and 1 at 2.71 Å) and 3 Ba (1 at 3.43 and 2 at 3.51 Å)", "Si1": "2 Pd at 2.49 Å, 5 Si (2 at 2.53, 2 at 2.76 and 1 at 2.83 Å) and 4 Ba (2 at 3.43 and 2 at 3.65 Å) [1 more Si at 3.25 Å]", "Si2": "4 Si (2 at 2.47 and 2 at 2.53 Å), 1 Pd at 2.71 Å and 3 Ba (2 at 3.20 and 1 at 3.35 Å)", "Si3": "4 Si at 2.41 to 2.76 Å, 1 Pd at 2.45 Å and 3 Ba (1 at 3.27, 1 at 3.35 and 1 at 3.51 Å)"}, "shortest_distances_of_other_pairs_Å": {"Pd–Pd": 3.78}, "lowest_mixture_of_other_formulas": [{"formula": "Ba4Pd2Si21", "space_group": "Ama2", "share_of_atoms": 0.692, "formation_energy_eV_per_atom": -0.301, "structure_is_by_analogy": true}, {"formula": "BaPd2Si2", "space_group": "C2/c", "share_of_atoms": 0.288, "formation_energy_eV_per_atom": -0.771, "structure_is_by_analogy": true}, {"formula": "BaSi2", "space_group": "Pnma", "share_of_atoms": 0.019, "formation_energy_eV_per_atom": -0.456, "structure_is_from": "the Materials Project"}], "energy_above_that_mixture_meV_per_atom": 95}, "notes_on_the_results": {"notes": ["No moments survive from a start with parallel spins.", "Its electrons could fill whole bands, but these overlap the next by at least 1.18 eV."]}, "run_times": {"relaxation_and_ground_state": ["The learned potential PET-MAD, first guess at the structure, which DFT may not use (12 atoms): 16 s on 4 vCPUs (AMD EPYC).", "r²SCAN single point, 2 runs (12 atoms): 9 s (144 k-points, light settings) and 16 s (45 k-points, spin-polarised) on 4 vCPUs (AMD EPYC).", "r²SCAN single point, 2 runs (12 atoms): 6 s (384 k-points) and 10 s (144 k-points, spin-polarised, light settings) on 16 vCPUs (AMD EPYC).", "r²SCAN relaxation (12 atoms, 180 k-points, 7 steps): 14 s on 16 vCPUs (AMD EPYC).", "r²SCAN single point with band energies (12 atoms, 196 k-points, bands at 239 k-points): 19 s on 16 vCPUs (AMD EPYC).", "Together these used 16 vCPU-minutes."]}}